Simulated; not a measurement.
{"formula": "MgSeO3·6H2O", "space_group": "R3", "property": "band gap under pressure", "method": {"name": "r²SCAN+rVV10, from cells of slightly less and more volume with the shape and atoms relaxed, at 0 K", "program": "dft", "known_error": "In our tests of r²SCAN on nine mostly stiff crystals without moments, the gap's dE/d ln V was on average 1.0 eV from the measured one and its dE/dP 7 meV per GPa, though a soft crystal's error per GPa can be many times that."}, "notes": ["Its molecules, chains or layers are only weakly bound to one another, so the modulus, and any slope per GPa, is rough.", "The remaining notes are on the crystal's structure and ground state.", "In a crystal of molecules, the gap in r²SCAN+rVV10 was typically 35 to 45% narrower than by G₀W₀ in our tests."], "caution": "Some of these results are doubtful; see the notes after them.", "values": {"gap_slope_with_pressure_meV_per_GPa": null, "gap_slope_with_log_volume_eV": null, "least_direct_gap_slope_with_log_volume_eV": -0.63, "hydrostatic_bulk_modulus_GPa": 29.7}, "structure": {"cell": {"a": 8.878, "c": 8.691}, "sites": [["Mg", "3a", 0, 0, -0.0031], ["H", "9b", 0.0204, 0.4148, 0.7899], ["H", "9b", 0.0214, 0.1794, 0.2558], ["H", "9b", 0.0318, 0.5543, 0.5031], ["H", "9b", 0.1284, 0.7619, 0.4991], ["Se", "3a", 0, 0, 0.5311], ["O", "9b", 0.0059, 0.8093, 0.8686], ["O", "9b", 0.0536, 0.1912, 0.4408], ["O", "9b", 0.1472, 0.4776, 0.8111]], "relaxed_in": "r²SCAN+rVV10", "starting_structure": "a calculated one from the Materials Project"}, "ground_state": {"method": "r²SCAN+rVV10", "program": "dft", "energy_above_hull_meV_per_atom": 0, "band_gap_eV": 5.53, "magnetic_order": "none"}, "notes_on_the_results": {"notes": ["With 2% less and more volume (steps of 0.02 in ln V), and the shape and atoms relaxed, the pressure changes by +0.63 and −0.56 GPa, which is a bulk modulus of 29.7 GPa. Each 1% of volume changes a by 0.11% and c by 0.79%.", "The r²SCAN+rVV10 gap changes by −14 meV when squeezed and by −1 meV when stretched. Those make no single slope, as the top of the valence bands moves to another k-point when stretched. The squeezed side alone gives a dE/d ln V of 0.70 eV and the stretched side −0.04, and neither counts as a result.", "The least direct gap changes by +13 meV when squeezed and by −12 meV when stretched, so its dE/d ln V is −0.63 eV and its dE/dP is 21.4 meV per GPa.", "A slope of under 1 eV in the volume is within the method's error, so even its sign is unsure.", "The remaining notes are on the crystal's structure and ground state.", "Learned potentials relaxed some other structures of this formula and put them higher, and DFT didn't calculate them, so one may still be lower."]}, "run_times": {"this_property": ["r²SCAN+rVV10 relaxation in a fixed cell, 7 runs (23 atoms, 250 k-points): from 11 s (1 step) to 44 s (7 steps) on 16 vCPUs (Intel Xeon), summing to 3.0 min.", "r²SCAN+rVV10 single point with band energies, 3 runs (23 atoms, 54 k-points, bands at 40 k-points): 5 to 9 s each on 16 vCPUs (Intel Xeon), summing to 21 s.", "Together these used 54 vCPU-minutes."]}}